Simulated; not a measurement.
{"formula": "CsIrWO6", "space_group": "Imma", "property": "band gap", "method": {"name": "HSE06, without phonons or spin–orbit coupling", "program": "The DFT code (and the DFT code for the ground state's spin–orbit coupling)", "known_error": "In our one test on a magnet of a 4d or 5d metal HSE06's gap was about 2 eV wider than the measured one, and in 44 magnetic insulators of 3d metals it missed by 0.7 eV on average."}, "notes": ["HSE06's band edges were sought on its k-mesh, at points where the ground state's bands lie at or near their edges, and where its own levels pointed to a narrower gap. So a place that symmetry doesn't fix is usually taken from those bands, and is only rough.", "HSE06 with spin–orbit coupling isn't set up here for magnets.", "Spin–orbit coupling, which is left out, may change this gap.", "An atomic sphere holds only a third to three quarters of a 4d or 5d ion's spin.", "Coordinates of k are in the reciprocal axes of the conventional cell.", "The remaining notes are on the crystal's structure and ground state.", "The ground state's two gaps alone don't show whether spin–orbit coupling has inverted the bands.", "Without a U, r²SCAN can turn an insulating oxide or halide with moments into a metal.", "The magnetic orders were compared without spin–orbit coupling, which is strong on Ir, and can change which is lowest.", "r²SCAN can give a metal moments that are too large, or that the real one lacks, and can choose the wrong order."], "caution": "Some of these results are doubtful; see the notes after them.", "structure": {"cell": {"a": 7.124, "b": 7.305, "c": 10.282}, "sites": [["Cs", "4e", 0, 0.25, 0.6236], ["Ir", "4c", 0.25, 0.25, 0.25], ["W", "4a", 0, 0, 0], ["O", "4e", 0, 0.25, 0.3196], ["O", "4e", 0, 0.25, 0.9381], ["O", "16j", 0.1891, 0.0622, 0.1218]], "relaxed_in": "r²SCAN", "starting_structure": "a calculated one from the Alexandria database"}, "values": {"band_gap_eV": 0.97, "gap_type": "indirect", "valence_top_at": "near k = (0.42, 0, 0.63)", "conduction_bottom_at": "Γ", "least_direct_gap_eV": 1.32, "least_direct_gap_at": "near k = (0.31, 0.56, 0.19)", "band_gap_with_spin_orbit_eV": null, "sizes_of_the_largest_moments_within_atomic_spheres_μB": {"Ir": 0.8}}, "ground_state": {"method": "r²SCAN", "program": "The DFT code, and the DFT code for spin–orbit coupling, in r²SCAN's locally collinear form", "energy_above_hull_meV_per_atom": 38, "band_gap_eV": 0.0, "band_gap_with_spin_orbit_eV": 0.06, "magnetic_order": "antiferromagnetic"}, "notes_on_the_results": {"notes": ["HSE06 can hold up moments and open a false gap in a compound of a 4d or 5d metal that is really a metal, as many ruthenates and molybdates are.", "The structure was relaxed as a metal's, since r²SCAN leaves it no gap.", "The remaining notes are on the crystal's structure and ground state.", "The run with the coupling has a gap of 0.06 eV, and the ground state has none without it, where one under 0.05 eV counts as none. The run with the coupling was started afresh, and also from larger moments. The starts ended within 0.1 meV per atom of each other, and the first is given.", "With spin–orbit coupling, Ir's spin density can point many ways within each atom, and r²SCAN has no unique form for that. The run with it takes the locally collinear form, which follows the spin's direction at each point. The gap and Ir's spin can depend strongly on that choice, and on the code. The projected form, which is the DFT code's default and takes only the spin along one axis, tends to give narrower gaps, and the multicollinear form wider ones. None is known to be the most accurate."]}, "run_times": {"this_property": ["HSE06 single point with band energies, 2 runs (18 atoms, 4×4×4 k-mesh, spin-polarised): 2.5 min (bands at 6 k-points) and 2.6 min (bands at 14 k-points) on 16 vCPUs (Intel Xeon).", "HSE06 single point with band energies (18 atoms, 4×4×4 k-mesh, bands at 7 k-points, spin-polarised): 85 s on 32 vCPUs (Intel Xeon).", "PBEsol+U single point, 2 runs (18 atoms, 2×2×2 k-mesh, spin-polarised): 14 to 16 s each on 4 vCPUs (Intel Xeon).", "PBEsol+U search for the lowest filling of the orbitals (18 atoms, 2×2×2 k-mesh, spin-polarised, light settings): 99 s on 4 vCPUs (Intel Xeon).", "Together these used 2.2 vCPU-hours."]}}